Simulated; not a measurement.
{"formula": "Ca4Pd4Sn3", "space_group": "C2/c", "property": "electric field gradients and quadrupole couplings", "method": {"name": "r²SCAN", "program": "our DFT code", "known_error": "In our tests on 74 crystals, 83 quadrupole couplings of various elements lay typically 10% from the measured ones, and within 25% four times in five, though small ones can be far off."}, "notes": ["The gradients are for atoms at rest. Vzz is the tensor's principal value of largest size. A coupling is the size of eQVzz/h, for the isotope's tabulated quadrupole moment Q (Stone, IAEA, INDC(NDS)-0833, 2021). A site's number counts its element's sites in the structure's order.", "Spin–orbit coupling is left out, which can move the gradients at and beside Sn. In our tests it moved some heavy elements' by next to nothing, and Bi's in Bi₂Se₃ by over half."], "caution": "Some of these results are doubtful; see the notes after them.", "values": {"sites": {"Ca1": {"Vzz_1e21_V_per_m2": -1.85, "asymmetry": 0.79, "Vzz_axis": "at 24° to its shortest bond (to Pd)", "isotope": "43Ca", "quadrupole_coupling_size_MHz": 1.82, "highest_NQR_line_MHz": 0.365}, "Ca2": {"Vzz_1e21_V_per_m2": -1.6, "asymmetry": 0.79, "Vzz_axis": "at 39° to its shortest bond (to Pd)", "isotope": "43Ca", "quadrupole_coupling_size_MHz": 1.58, "highest_NQR_line_MHz": 0.316}, "Pd1": {"Vzz_1e21_V_per_m2": 12.6, "asymmetry": 0.3, "isotope": "105Pd", "quadrupole_coupling_size_MHz": 201, "highest_NQR_line_MHz": 59.3}, "Pd2": {"Vzz_1e21_V_per_m2": 7.59, "asymmetry": 0.55, "isotope": "105Pd", "quadrupole_coupling_size_MHz": 121, "highest_NQR_line_MHz": 34.5}, "Sn1": {"Vzz_1e21_V_per_m2": 6.9, "asymmetry": 0.57}, "Sn2": {"Vzz_1e21_V_per_m2": 5.25, "asymmetry": 0.56}}}, "structure": {"cell": {"a": 22.021, "b": 5.923, "c": 8.332, "beta": 110.06}, "sites": [["Ca", "8f", 0.0646, 0.1539, 0.1658], ["Ca", "8f", 0.172, 0.3876, 0.9003], ["Pd", "8f", 0.0612, 0.372, 0.5156], ["Pd", "8f", 0.2224, 0.1488, 0.319], ["Sn", "4e", 0, 0.658, 0.25], ["Sn", "8f", 0.1676, 0.1179, 0.5576]], "relaxed_in": "r²SCAN", "starting_structure": "a guess, made by putting other elements into another crystal's structure, and relaxing or resizing it with learned potentials"}, "ground_state": {"method": "r²SCAN", "program": "our DFT code", "energy_above_hull_meV_per_atom": 0, "magnetic_order": "none"}, "notes_on_the_results": {"notes": ["The gradient at Pd1 and Pd2 is what is left of large parts that cancel. In our repeats of gradients over 0.3 × 10²¹ V/m² that passed our other checks, our DFT code's and VASP's sizes differed by over a quarter at 3 of 36 sites of Pd and 12 of 55 of Pt.", "At Pd1, Pd2, Sn1 and Sn2, a coarser mesh of k-points may change the gradient by up to a quarter, or by 0.04 × 10²¹ V/m² where it is small."]}, "run_times": {"this_property": ["Our DFT code, r²SCAN single point with electric field gradients, 2 runs (22 atoms): 23 s (200 k-points) and 31 s (405 k-points) on 16 vCPUs (AMD EPYC)."]}}